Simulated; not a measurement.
{"formula": "SrYPd10", "space_group": "Pmmm", "property": "plasma frequency and Fermi velocity", "method": {"name": "r²SCAN", "program": "The DFT code and BoltzTraP2 26.3.1", "known_error": "In our tests on 28 metals, its plasma frequencies missed the measured ones by 13% in the median and were mostly too high, most of all in the magnets Fe and FeSn, at 1.7 and 2.6 times the measured."}, "notes": ["BoltzTraP2 interpolated the bands from 2820 irreducible k-points. The sums over the Fermi surface are at 300 K, without spin–orbit coupling. The plasma frequency is Drude's, unscreened. All electrons are taken to have one mean free path λ, which isn't calculated. Correlations that make electrons heavier are left out."], "structure": {"cell": {"a": 4.446, "b": 5.315, "c": 9.212}, "sites": [["Sr", "1a", 0, 0, 0], ["Y", "1g", 0, 0.5, 0.5], ["Pd", "1d", 0.5, 0, 0.5], ["Pd", "1f", 0.5, 0.5, 0], ["Pd", "2q", 0, 0, 0.341], ["Pd", "2r", 0, 0.5, 0.1787], ["Pd", "4v", 0.5, 0.2519, 0.2547]], "relaxed_in": "r²SCAN", "starting_structure": "a calculated one from the Alexandria database"}, "values": {"plasma_frequency_eV": 4.14, "rms_fermi_velocity_1e5_m_per_s": 3.5, "resistivity_times_mean_free_path_1e-16_ohm_m2": 11.4, "lowest_plasma_frequency_eV": 3.19, "highest_plasma_frequency_eV": 5.08, "resistivity_times_mean_free_path_along_best_axis_1e-16_ohm_m2": 7.33, "resistivity_times_mean_free_path_along_worst_axis_1e-16_ohm_m2": 18.9}, "ground_state": {"method": "r²SCAN", "program": "dft", "energy_above_hull_meV_per_atom": 34, "magnetic_order": "none"}, "notes_on_the_results": {"notes": ["The plasma frequency is 5.08 eV along a, 3.93 along b and 3.19 along c, with a root mean square of 4.14. On their own k-mesh, these sums have 0.97 states per eV and atom at the Fermi level.", "The resistivity times λ is 7.33 × 10⁻¹⁶ Ω m² along a, 13.5 along b and 18.9 along c, with a harmonic mean of 11.4."]}, "run_times": {"this_property": ["r²SCAN single point with band energies, 13 runs (12 atoms, 210 k-points): from 14 s (bands at 545 k-points) to 61 s (bands at 320 k-points) on 16 vCPUs, summing to 6.2 min.", "BoltzTraP2, band interpolation and Boltzmann transport, 5 runs (12 atoms, 8 bands): from 5 s (72 irreducible k-points) to 57 s (2,820 irreducible k-points) on 4 vCPUs (AMD EPYC), summing to 92 s.", "Together these used 1.7 vCPU-hours."]}}